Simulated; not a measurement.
{"formula": "C8H4IO3Re", "space_group": "P2_12_12_1", "property": "relaxed structure and formation energy", "method": {"name": "r²SCAN+rVV10", "program": "dft", "known_error": "On molecular and organic crystals with hydrogen in our tests, none with a Hubbard U, it put 14 formation energies 0.1 eV per atom below their measured enthalpies, and made volumes 5% too small, on average. Its competing phases and elements may have used any of our builds. Put on one zero, their energies agreed within 0.13 meV per atom in nine of ten, but about one magnetic run in fifty ended in another state."}, "notes": ["A learned potential took the relaxation's first steps, and DFT finished it. No distortion of lower symmetry was looked for, except any that an order of spins or orbitals brings, so the crystal may be unstable against one.", "The values with spin–orbit coupling rest on a further run, with no atom moved. All the others leave it out.", "The hull is built from a list of measured and predicted phases of these elements, in the same method. Most of those were relaxed by a learned potential and then loosely by DFT, which in a few left the potential's cell as it was.", "In our tests the cohesive energies of 22 transition metals missed by 0.4 eV per atom on average, and a compound carries its elements' errors in proportion.", "The formation energy leaves out zero-point energy, which matters with so much hydrogen.", "The cohesive energy is relative to free atoms, and not to free molecules.", "An organic compound can lie far above the hull and still keep, since its bonds change only over high barriers.", "The groups are judged by their atoms' distances, and leave out bonds to metals.", "A label such as H1 counts that element's sites, in the structure's order.", "Our list of phases has no other structure of this formula, so none was compared.", "In a crystal of molecules, the gap in r²SCAN+rVV10 was typically 35 to 45% narrower than by G₀W₀ in our tests."], "structure": {"cell": {"a": 7.383, "b": 10.819, "c": 11.897}, "sites": [["Re", "4a", 0.1816, 0.0173, 0.4445], ["H", "4a", 0.0473, 0.1604, 0.6448], ["H", "4a", 0.0541, 0.2818, 0.4473], ["H", "4a", 0.0981, 0.6342, 0.2101], ["H", "4a", 0.1121, 0.4383, 0.8891], ["C", "4a", 0.0003, 0.1903, 0.4616], ["C", "4a", 0.003, 0.626, 0.9344], ["C", "4a", 0.0792, 0.6123, 0.1225], ["C", "4a", 0.0853, 0.5078, 0.9518], ["C", "4a", 0.1315, 0.5009, 0.0681], ["C", "4a", 0.1306, 0.0078, 0.052], ["C", "4a", 0.1494, 0.9151, 0.8417], ["C", "4a", 0.2271, 0.8583, 0.3822], ["O", "4a", 0.0203, 0.0185, 0.1204], ["O", "4a", 0.0517, 0.8699, 0.7772], ["O", "4a", 0.2468, 0.7618, 0.3421], ["I", "4a", 0.2382, 0.6483, 0.644]], "relaxed_in": "r²SCAN+rVV10", "before_relaxation": {"source": "a measured one from the Crystallography Open Database", "space_group": "P2_12_12_1", "cell": {"a": 7.412, "b": 10.922, "c": 11.987}, "sites": [["Re", "4a", 0.1797, 0.017, 0.4425], ["H", "4a", 0.0351, 0.1581, 0.6358], ["H", "4a", 0.0392, 0.2734, 0.4477], ["H", "4a", 0.1028, 0.6303, 0.2029], ["H", "4a", 0.1136, 0.4432, 0.8961], ["C", "4a", 0.0003, 0.1866, 0.4592], ["C", "4a", 0.0025, 0.6234, 0.9378], ["C", "4a", 0.0774, 0.6082, 0.1235], ["C", "4a", 0.0841, 0.505, 0.9548], ["C", "4a", 0.1291, 0.4985, 0.0693], ["C", "4a", 0.1305, 0.0086, 0.0494], ["C", "4a", 0.1516, 0.9148, 0.8408], ["C", "4a", 0.2267, 0.8586, 0.3804], ["O", "4a", 0.0203, 0.0199, 0.1151], ["O", "4a", 0.0514, 0.8708, 0.7787], ["O", "4a", 0.2488, 0.7651, 0.3406], ["I", "4a", 0.2413, 0.6488, 0.6447]]}}, "values": {"formation_energy_eV_per_atom": -0.24, "energy_above_hull_meV_per_atom": 297, "cohesive_energy_eV_per_atom": 5.48, "band_gap_eV": 3.88, "gap_is_direct": false, "least_direct_gap_eV": 3.93, "density_g_per_cm3": 3.22, "volume_Å3_per_atom": 13.98, "magnetic_order": "none", "formation_energy_with_spin_orbit_eV_per_atom": -0.233, "band_gap_with_spin_orbit_eV": 3.84, "least_direct_gap_with_spin_orbit_eV": 3.88, "covalent_groups_of_non_metals_per_formula_unit": {"C5H4I": 1, "CO": 3}, "dimensions_of_bonding": 0, "is_polar": false, "nearest_neighbours_Å": {"H–C": 1.08, "C–O": 1.16, "C–C": 1.42, "Re–C": 1.89, "C–I": 2.08}, "neighbours": {"Re": "8 C (3 at 1.89 to 1.91 and 5 at 2.31 to 2.33 Å)", "H1, H2, H3 and H4": "1 C at 1.08 Å", "C1, C2, C3 and C4": "1 H at 1.08 Å, 2 C at 1.42 to 1.43 Å (C–C–C 107 to 109°) and 1 Re at 2.31 to 2.33 Å", "C5": "2 C at 1.42 and 1.43 Å (109° apart), 1 I at 2.08 Å and 1 Re at 2.32 Å", "C6, C7 and C8": "1 O at 1.16 Å and 1 Re at 1.89 to 1.91 Å (O–C–Re 177°)", "O1, O2 and O3": "1 C at 1.16 Å", "I": "1 C at 2.08 Å"}, "lowest_mixture_of_other_formulas": [{"formula": "C", "share_of_atoms": 0.464}, {"formula": "(H3O)I·2H2O", "space_group": "Cc", "share_of_atoms": 0.37, "formation_energy_eV_per_atom": -0.923, "structure_is_by_analogy": true}, {"formula": "ReO2", "space_group": "Pbcn", "share_of_atoms": 0.113, "formation_energy_eV_per_atom": -1.69, "structure_is_from": "the Materials Project"}, {"formula": "ReI3", "space_group": "P2_1/m", "share_of_atoms": 0.034, "formation_energy_eV_per_atom": -0.072, "structure_is_from": "the Materials Project"}, {"formula": "Re2C", "space_group": "P6_3/mmc", "share_of_atoms": 0.019, "formation_energy_eV_per_atom": -0.104, "structure_is_from": "the Materials Project"}], "energy_above_that_mixture_meV_per_atom": 297}, "measured": ["Measured at 100 K: a = 7.412 Å, b = 10.922 Å and c = 11.987 Å (Romanov et al., Acta Crystallographica C, 2009; COD 2017414). The relaxed volume is 2.1% smaller. In the measured cell, the relaxed fractional coordinates put every atom but H within 0.07 Å of its measured place, and every H within 0.15 Å. A measured place of H is often rough, above all where it was found with X-rays, which hardly see H and put it too near the atom that it is bonded to."], "notes_on_the_results": {"notes": ["The strongest bonds, judged by their lengths, form separate ReH₄C₈O₃I groups, and the shortest contact between those is H–O at 2.36 Å. Between atoms other than H it is O–O at 3.02 Å.", "The formation energy is relative to hcp Re, H₂ molecules, graphite, O₂ molecules and solid I₂.", "No moments survive from a start with parallel spins.", "The band gap is indirect, from Γ to the zone-boundary point k = (0.5, 0.5, 0). The least direct gap lies at Γ. Here k is in the reciprocal axes of the conventional cell."]}, "run_times": {"relaxation_and_ground_state": ["The learned potential PET-MAD, first guess at the structure, which DFT may not use (68 atoms): 33 s on 4 vCPUs (Intel Xeon).", "r²SCAN+rVV10 single point, 2 runs (68 atoms, 12 k-points): 10 s and 53 s (spin-polarised) on 16 vCPUs (Intel Xeon).", "r²SCAN+rVV10 relaxation, 2 runs (68 atoms): 69 s (54 k-points, 2 steps) and 89 s (12 k-points, 11 steps) on 16 vCPUs (Intel Xeon).", "r²SCAN+rVV10 single point with band energies, 2 runs (68 atoms, 12 k-points): 20 s (bands at 21 k-points) and 1.8 min (bands at 46 k-points) on 16 vCPUs.", "r²SCAN+rVV10+SOC single point with band energies (68 atoms, 12 k-points, bands at 10 k-points): 89 s on 16 vCPUs (Intel Xeon).", "Together these used 2.0 vCPU-hours."]}}